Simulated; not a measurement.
{"formula": "UCl3·6H2O", "space_group": "P2/c", "property": "relaxed structure and formation energy", "method": {"name": "r²SCAN+rVV10", "program": "dft", "known_error": "On molecular and organic crystals with hydrogen in our tests, none with a Hubbard U, it put 14 formation energies 0.1 eV per atom below their measured enthalpies, and made volumes 5% too small, on average. Its competing phases and elements may have used any of our builds. Put on one zero, their energies agreed within 0.13 meV per atom in nine of ten, but about one magnetic run in fifty ended in another state."}, "notes": ["A learned potential took the relaxation's first steps, and DFT finished it. No distortion of lower symmetry was looked for, except any that an order of spins or orbitals brings, so the crystal may be unstable against one.", "The values with spin–orbit coupling rest on a further run, with no atom moved and the spins started along c. All the others leave it out. With Pa to Cm we haven't tested the coupling's effect on the formation energy against measurement, and it can differ much between functionals and between programs.", "The hull is built from a list of measured and predicted phases of these elements, in the same method. Most of those were relaxed by a learned potential and then loosely by DFT, which in a few left the potential's cell as it was.", "In our tests the cohesive energies of Th to Cm missed by up to 1 eV per atom.", "The formation energy leaves out zero-point energy, which matters with so much hydrogen.", "The cohesive energy is relative to free atoms, and not to free molecules.", "A label such as O1 counts that element's sites, in the structure's order.", "Our list of phases has no other structure of this formula, so none was compared.", "A partly filled 5f shell has several states in r²SCAN, and a calculation can end in one that is up to 0.1 eV per atom above the lowest, with another gap and another ranking of the magnetic orders.", "The moments on uranium are the spins alone, without the orbital moment, which opposes the spin and is usually as large or larger. The real moments on uranium, and their order, may be quite different, or they may vanish.", "Uranium has no stable isotope, so this crystal is radioactive.", "With spin–orbit coupling a gap in r²SCAN+rVV10 is usually too narrow, so it needn't be nearer the real one than the gap without.", "r²SCAN+rVV10 can choose the wrong magnetic order, or give one to a crystal that really has none."], "caution": "Some of these results are doubtful; see the notes after them.", "structure": {"cell": {"a": 7.989, "b": 6.53, "c": 12.103, "beta": 127.49}, "sites": [["U", "2e", 0, 0.1484, 0.25], ["O", "4g", 0.0592, 0.4264, 0.1396], ["O", "4g", 0.2715, 0.0455, 0.2187], ["O", "4g", 0.3391, 0.3052, 0.4438], ["H", "4g", 0.0271, 0.4488, 0.8918], ["H", "4g", 0.2004, 0.4723, 0.1755], ["H", "4g", 0.2594, 0.091, 0.1369], ["H", "4g", 0.337, 0.0893, 0.7413], ["H", "4g", 0.378, 0.3442, 0.5347], ["H", "4g", 0.4719, 0.2634, 0.4626], ["Cl", "2f", 0.5, 0.62, 0.25], ["Cl", "4g", 0.2094, 0.1804, 0.9479]], "relaxed_in": "r²SCAN+rVV10", "before_relaxation": {"source": "a calculated one from the Materials Project", "space_group": "P2/c", "cell": {"a": 8.046, "b": 6.689, "c": 12.332, "beta": 127.56}, "sites": [["U", "2e", 0, 0.1505, 0.25], ["O", "4g", 0.0619, 0.4326, 0.1462], ["O", "4g", 0.2636, 0.0446, 0.2137], ["O", "4g", 0.3421, 0.2947, 0.4468], ["H", "4g", 0.0263, 0.4449, 0.8862], ["H", "4g", 0.2036, 0.4792, 0.182], ["H", "4g", 0.2494, 0.0903, 0.1317], ["H", "4g", 0.3323, 0.0873, 0.7367], ["H", "4g", 0.3778, 0.3327, 0.5363], ["H", "4g", 0.4776, 0.2554, 0.4675], ["Cl", "2f", 0.5, 0.6324, 0.25], ["Cl", "4g", 0.2049, 0.1764, 0.9468]]}}, "values": {"formation_energy_eV_per_atom": -1.322, "energy_above_hull_meV_per_atom": 3, "cohesive_energy_eV_per_atom": 3.82, "band_gap_eV": 1.49, "gap_is_direct": true, "least_direct_gap_eV": 1.49, "density_g_per_cm3": 3.0, "volume_Å3_per_atom": 11.39, "magnetic_order": "ferromagnetic", "kind_of_order_is_decided_in_this_method": false, "net_moment_μB_per_formula_unit": 3.0, "formation_energy_with_spin_orbit_eV_per_atom": -1.314, "band_gap_with_spin_orbit_eV": 1.24, "dimensions_of_bonding": 0, "is_polar": false, "nearest_neighbours_Å": {"O–H": 0.97, "H–Cl": 2.11, "U–O": 2.46}, "neighbours": {"U": "6 O (2 at 2.46, 2 at 2.48 and 2 at 2.51 Å) and 2 Cl at 2.88 Å", "O1, O2 and O3": "2 H at 0.97 to 0.98 Å (105° apart) and 1 U at 2.46 to 2.51 Å", "H1, H2, H3, H5 and H6": "1 O at 0.98 Å, facing 1 Cl at 2.11 to 2.20 Å (O–H···Cl 167 to 177°)", "H4": "1 O at 0.97 Å, facing 1 Cl at 2.27 Å (O–H···Cl 165°)", "Cl1": "4 H (2 at 2.17 and 2 at 2.20 Å)", "Cl2": "3 H (1 at 2.11, 1 at 2.14 and 1 at 2.15 Å) (bonded to other atoms) and 1 U at 2.88 Å"}, "lowest_mixture_of_other_formulas": [{"formula": "UCl3·7H2O", "space_group": "P-1", "share_of_atoms": 0.758, "formation_energy_eV_per_atom": -1.296, "structure_is_from": "the Materials Project"}, {"formula": "(H3O)Cl·2H2O", "space_group": "Cc", "share_of_atoms": 0.167, "formation_energy_eV_per_atom": -1.036, "structure_is_from": "the Materials Project"}, {"formula": "UOCl2", "space_group": "Pbam", "share_of_atoms": 0.061, "formation_energy_eV_per_atom": -2.8, "structure_is_from": "the Materials Project"}, {"formula": "H2", "space_group": "I4/mmm", "share_of_atoms": 0.015, "formation_energy_eV_per_atom": -0.004, "structure_is_from": "the Materials Project"}], "energy_above_that_mixture_meV_per_atom": 3}, "notes_on_the_results": {"notes": ["The strongest bonds, judged by their lengths, form separate UO₆H₁₂Cl₂ groups and single Cl atoms, and the shortest contact between those is H–Cl at 2.11 Å. That joins two of one kind of part, and not parts of different kinds. Between atoms other than H it is O–O at 3.06 Å.", "The formation energy is relative to α-U, O₂ molecules, H₂ molecules and Cl₂ molecules.", "The relaxed crystal is itself among the listed phases, one from the Materials Project, and the Materials Project or the COD lists a sample in its space group.", "The magnetic order is undecided, since the lowest states are too close to rank with confidence.", "The band gap is direct, at Γ. Both edges of the gap belong to the majority spin. The valence bands are as high at the zone-boundary point k = (0.5, 0.5, 0), to within 0.01 eV. r²SCAN puts the filled 5f levels of uranium too high and the empty ones too low, so the real gap may be much wider than r²SCAN's, as it was by 1.5 to 2 eV in our tests of three dioxides. Here k is in the reciprocal axes of the conventional cell."]}, "run_times": {"relaxation_and_ground_state": ["The learned potential PET-OMat, first guess at the structure, which DFT may not use (44 atoms): 10 s on 4 vCPUs (AMD EPYC).", "r²SCAN+rVV10 single point, 15 runs: from 28 s (44 atoms, 18 k-points, light settings) to 59 s (88 atoms, 8 k-points, spin-polarised, light settings) on 16 vCPUs (AMD EPYC), summing to 11 min.", "r²SCAN+rVV10 single point (88 atoms, 40 k-points, spin-polarised): 11 min on 32 vCPUs (AMD EPYC).", "r²SCAN+rVV10 relaxation, 4 runs (spin-polarised): from 2.2 min (44 atoms, 72 k-points, 2 steps) to 12 min (88 atoms, 40 k-points, 2 steps) on 16 vCPUs (AMD EPYC), summing to 21 min.", "r²SCAN+rVV10 relaxation (88 atoms, 40 k-points, spin-polarised, 2 steps): 17 min on 32 vCPUs (AMD EPYC).", "r²SCAN+rVV10 single point, 2 runs (88 atoms, 9 k-points, spin-polarised, light settings): 15 to 18 s each on 16 vCPUs (AMD EPYC).", "r²SCAN+rVV10 single point with band energies, 3 runs (44 atoms, spin-polarised): from 58 s (18 k-points, bands at 16 k-points) to 1.9 min (80 k-points, bands at 70 k-points) on 16 vCPUs (AMD EPYC), summing to 4.8 min.", "r²SCAN+rVV10+SOC single point with band energies, 2 runs (44 atoms, 18 k-points): 4.1 min (bands at 16 k-points) and 16 min (with a search for the band edges over many further k-points) on 16 vCPUs (AMD EPYC).", "Together these used 30 vCPU-hours."]}}